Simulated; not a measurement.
{"formula": "Hf2InC", "space_group": "P6_3/mmc", "property": "relaxed structure and ground state", "method": {"name": "PBE+D3", "program": "dft", "in_general": "The crystal is relaxed with density functional theory in a plane-wave PAW code, using PBE+D3, with spin. That is PBE, a GGA functional, with the D3(BJ) correction for dispersion forces. DFT starts from a learned potential's guess (PET-MAD or PET-OMat) where that lies near the starting structure, and from the starting structure too where the guess goes far. A few collinear magnetic orders are tried wherever a moment survives, and the relaxation keeps the starting symmetry unless such an order lowers it. All this is at 0 K, for perfectly ordered crystals, without zero-point energy, spin–orbit coupling or a Hubbard U."}, "structure": {"cell": {"a": 3.298, "c": 14.733}, "sites": [["Hf", "4f", "1/3", "2/3", 0.5828], ["In", "2c", "1/3", "2/3", 0.25], ["C", "2a", 0, 0, 0]], "relaxed_in": "PBE+D3", "starting_structure": "a calculated one from the Materials Project", "before_relaxation": {"space_group": "P6_3/mmc", "cell": {"a": 3.31, "c": 14.773}, "sites": [["Hf", "4f", "1/3", "2/3", 0.5823], ["In", "2c", "1/3", "2/3", 0.25], ["C", "2a", 0, 0, 0]]}}, "values": {"volume_Å3_per_atom": 17.35, "density_g_per_cm3": 11.58, "formation_energy_eV_per_atom": -0.741, "band_gap_eV": 0.0, "magnetic_order": "none"}, "notes_on_the_results": {"notes": ["Relaxed Hf₂InC: space group P6_3/mmc, 8 atoms in the primitive cell, 17.35 Å³ per atom, 11.58 g/cm³", "Neighbours: Hf has 3 C at 2.26 Å, 9 Hf (3 at 3.10 and 6 at 3.30 Å) and 3 In at 3.11 Å. In has 6 Hf at 3.11 Å and 6 In at 3.30 Å [anticuboctahedron]. C has 6 Hf at 2.26 Å [CHf₆ octahedron, angles 86 to 94°].", "Formation energy: −0.741 eV per atom, from hcp Hf (space group P6_3/mmc), fcc In (space group Fm-3m, not its usual form) and graphite (space group P6_3/mmc).", "Magnetism: no moments. No lower state came from starting with parallel spins.", "Band gap (PBE+D3): none, so it is a metal. The density of states at the Fermi level, averaged over about 0.1 eV, is 0.25 per eV per atom."]}, "run_times": {"this_calculation": ["PBE+D3 single point, 5 runs (8 atoms): from 8 s (363 k-points, light settings) to 16 s (900 k-points) on 4 vCPUs (Intel Xeon), summing to 54 s.", "PBE+D3 relaxation (8 atoms, 363 k-points, 5 steps): 13 s on 4 vCPUs (Intel Xeon).", "PBE+D3 single point with band energies (8 atoms, 432 k-points, bands at 150 k-points): 20 s on 4 vCPUs (Intel Xeon).", "s-dftd3, D3 dispersion energies at several volumes (8 atoms): 1 s on 4 vCPUs (AMD EPYC).", "Together these used 5.9 vCPU-minutes."]}}